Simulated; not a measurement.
{"formula": "Hg2SeS", "space_group": "P3m1", "property": "phonon-limited electrical resistivity", "method": {"name": "An attempt at harmonic phonons and their coupling to the electrons by linear response in r²SCAN, without spin–orbit coupling, and then at the Boltzmann equation, whose result our own script scales to the converged plasma energy", "program": "dft", "known_error": "In our tests, several metals that have been made had an imaginary phonon in PBEsol, and of the 48 that didn't, three had one in r²SCAN."}, "notes": ["Se and S are ordered here on sites with like surroundings, over which a real sample may mix them at random. The resistivity is the ordered model's. Scattering by disorder is left out, and can far outweigh the phonons', so the disordered alloy's may be many times higher.", "Spin–orbit coupling is left out, which may matter with Hg.", "The second relaxation and the linear response have no dispersion forces."], "caution": "Some of these results are doubtful; see the notes after them.", "structure": {"cell": {"a": 4.251, "c": 6.971}, "sites": [["Hg", "1a", 0, 0, 0], ["Hg", "1b", "1/3", "2/3", 0.4777], ["Se", "1a", 0, 0, 0.6174], ["S", "1b", "1/3", "2/3", 0.1117]], "relaxed_in": "r²SCAN+rVV10", "starting_structure": "a calculated one from the Alexandria database"}, "values": {"resistivity_300K_microohm_cm": null}, "ground_state": {"method": "r²SCAN+rVV10", "program": "dft", "energy_above_hull_meV_per_atom": 43, "magnetic_order": "none"}, "notes_on_the_results": {"notes": ["No value is given. It is a semimetal or a poor metal, with a plasma energy of 0.1 eV in r²SCAN, whose few carriers depend too much on the functional and the mesh. There were 3 runs, in which the phonons' mesh, the k-points and the Fermi surface's mesh stood for supercells of the following widths. At 13, 39 and 103 Å, some phonons came out imaginary between the calculated wavevectors. At 16, 33 and 98 Å, the same happened. At 21, 42 and 126 Å, the plasma energy was too low, and λ was 0.004.", "Along one direction its plasma energy is only 0.089 eV, so it hardly conducts that way, and the Boltzmann equation is unsure there. Its Fermi surface has features that are too fine for the mesh. The run's numbers follow all the same. They may be far off.", "The DFT code relaxed the crystal again in r²SCAN, where its volume is 1.9% larger. Linear response gave its harmonic phonons and their coupling to the electrons, on a mesh that stands for a supercell 21 Å wide. The electrons' smearing of 0.4 eV, with which the phonons were calculated, can hide a weak charge-density wave. For the sums over the Fermi surface, the phonons and their coupling were interpolated onto a much denser mesh.", "By the Boltzmann equation, phonons give a perfect crystal 17.7 μΩ cm at 300 K, as the inverse of its mean conductivity. It is 12.4 in the plane of a and b, and 125 along c.", "Carriers, in r²SCAN: a plasma energy of 0.13 eV, 0.00 states per eV per atom at the Fermi level, and a root mean square speed of 0.20 × 10⁶ m/s. The plasma energy is a root mean square over directions. It is 0.145 in the plane of a and b, and 0.0887 along c.", "Scattering: λ = 0.00, and λ_tr = 0.01 with each collision counted by how much it turns the current. Half of λ_tr comes from phonons under 2.3 meV. Phonons this soft may be real, or too soft. In our test, r²SCAN gave Cd such phonons, and two to three times its measured resistivity. The lifetime, by Drude's formula, is 16493 fs.", "In μΩ cm, the resistivity is 1207 λ_tr over the square of the plasma energy in eV, times 0.98 for how fully 300 K excites the phonons, and times 0.04 for the rest: the current favours the states that scatter least, and the bands change within kT of the Fermi level. With only the temperature and the phonons' excitation changed, as in Ziman's formula, it rises by 0.343% per K at 300 K, and falls to 3.88 μΩ cm at 77 K, where that formula errs high. Half of the resistivity at 77 K comes from phonons under 1.2 meV.", "The mean free path, weighted by the current, is 2690 nm. A square wire 8 nm wide along the best of three directions at right angles would have 1878 μΩ cm, if its walls scatter every electron diffusely. That isn't converged, so it isn't among the values.", "By Drude's formula, the resistivity is scaled from the plasma energy on the Fermi surface's mesh to the converged one. The mean free path isn't scaled, and its change with the mesh isn't given. With an eighth of the points on the mesh for the Fermi surface, the resistivity comes out 272% higher, and changes by up to 303% along single directions, and the wire's differs by 26%. That is usually mostly the coarser mesh's own error, and no error bar. The density of states on the mesh for the Fermi surface is 144% above the converged one, so λ is probably about as much too high. The figure that is given for the states at the Fermi level is the converged one, and not the mesh's. These numbers are from the run at 21, 42 and 126 Å. At q = (0.5, 0, 0.5) in the reciprocal axes of the cell that is given, where a distortion would double the primitive cell, the phonons are merely interpolated, so an instability there could be missed.", "The remaining notes are on the crystal's structure and ground state.", "Another structure of this formula, one from the Materials Project in space group P-4m2, lies 5 meV per atom below the crystal.", "The ground state's bands, in r²SCAN+rVV10, touch or overlap only slightly, and that functional can close a real gap."]}, "run_times": {"this_property": ["r²SCAN single point (4 atoms, 108 k-points): 5 s on 4 vCPUs (Intel Xeon).", "r²SCAN relaxation (4 atoms, 450 k-points, 5 steps): 16 s on 4 vCPUs (Intel Xeon).", "r²SCAN relaxation (4 atoms, 2,304 k-points, 2 steps): 7 s on 16 vCPUs (AMD EPYC).", "r²SCAN DFPT electron–phonon coupling with its ground state, Boltzmann resistivity and Eliashberg equations, stopped early after an imaginary phonon, 2 runs (4 atoms): 12 min (486 k-points, 18-point q-mesh) and 24 min (288 k-points, 36-point q-mesh) on 60 vCPUs (Intel Xeon).", "r²SCAN DFPT electron–phonon coupling with its ground state, Boltzmann resistivity and Eliashberg equations (4 atoms, 600 k-points, 75-point q-mesh, 16,200-point fine k- and q-mesh): 86 min on 60 vCPUs (Intel Xeon).", "Together these used 122 vCPU-hours."]}}